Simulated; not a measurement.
{"formula": "MnO", "space_group": "P6_3mc", "property": "Bader charges", "method": {"name": "r²SCAN+U (U = 1.7 eV on Mn), with Bader's analysis of the density", "program": "our DFT code", "known_error": "In our tests on over 100 crystals, our DFT code's and VASP's mean charges of an element differed by 0.01 e in the median, and by about 0.3 e at most, in perchlorates, where our DFT code's match a calculation with all the electrons."}, "notes": ["A Bader charge is not an oxidation state: in a salt it's usually smaller, and in an alloy it also counts how the atoms share the space.", "Our own script averages the atoms' charges, and gives any maximum of the density on a bond between two like atoms of a non-metal or metalloid to those atoms.", "The remaining notes are on the crystal's structure and ground state.", "In our tests on oxides of divalent Mn or Ni, the gap in r²SCAN with a U was mostly too narrow, by up to 1.8 eV.", "r²SCAN+U can choose the wrong magnetic order, or give one to a crystal that really has none."], "caution": "The crystal's structure or ground state is in some doubt; see the notes after the results.", "structure": {"cell": {"a": 3.363, "c": 5.431}, "sites": [["Mn", "2b", "1/3", "2/3", 0], ["O", "2b", "1/3", "2/3", 0.3781]], "relaxed_in": "r²SCAN+U (U = 1.7 eV on Mn)", "starting_structure": "a measured one from the Crystallography Open Database"}, "values": {"mean_charges_e": {"Mn": 1.44, "O": -1.44}, "mean_basin_volumes_Å3": {"Mn": 11.9, "O": 14.7}}, "ground_state": {"method": "r²SCAN+U", "program": "our DFT code", "energy_above_hull_meV_per_atom": 0, "magnetic_order": "antiferromagnetic"}, "notes_on_the_results": {"notes": ["The remaining notes are on the crystal's structure and ground state.", "The lowest calculated mixture of competing phases rests on the fitted energy of Mn, with which that metal's compounds are usually off by 0.1 eV for each of its atoms, and seldom by over 0.3. Alloys and other metal-rich compounds of Mn are left out in r²SCAN+U, and one of them might lower the mixture.", "In its magnetic order, a distortion strains the crystal by up to 1.5% and shifts atoms by up to 0.06 Å, which is averaged out in the structure that is given."]}, "run_times": {"this_property": ["Our DFT code, r²SCAN+U single point with Bader charges (8 atoms, 504 k-points, spin-polarised): 88 s on 4 vCPUs (AMD EPYC)."]}}